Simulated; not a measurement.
{"formula": "BiHgBr5", "space_group": "C2/c", "property": "orbital make-up of the electronic states", "method": {"name": "r²SCAN+rVV10, with Löwdin's projections of the states", "program": "our DFT code", "known_error": "In our tests on 61 crystals, our DFT code and VASP agreed within 0.05 eV on a centre and 1 point on a share nine times in ten, but another choice of orbitals often changes a share by 10 to 60% of itself, and typically moves a centre by 0.1 eV, or by 0.3 for an early metal's d and 0.7 for a metal's p."}, "notes": ["Our DFT code projects the states on free atoms' orbitals, made orthogonal by Löwdin's method, and our own script averages over energy, so counts and shares are approximate.", "A shell's centre is the mean energy of the middle 80% of its filled states, over all its element's atoms, and its marks are the means around their 10% and 90% points. Its count includes its share of the bonds, so a formally empty shell has one too.", "Energies are from the valence-band top, and states are counted down to −17 eV. A shell may have gaps between its marks, so its centre is a mean and needn't be a level. Weight in a distant band can pull a mark far out, and the centre too.", "The shares of the highest filled and the lowest empty state are means over any states that are degenerate with them. Those within 0.3 eV can differ, since a flatter band nearby can outweigh that state.", "The rest of the states lies in shells that aren't named, such as most elements' outer s, or in no orbital, as between the atoms. Most metals' empty p shells aren't projected on, so their neighbours' counts and shares take in part of that weight.", "These states are calculated without spin–orbit coupling, which would split Bi 6p, Br 4p and Hg 5d.", "The remaining notes are on the crystal's structure and ground state.", "Without spin–orbit coupling, the gap in r²SCAN+rVV10 of a compound of Pb, Bi or Po can be far wider than the real one, as it is in PbTe and Bi₂Te₃.", "With spin–orbit coupling a gap in r²SCAN+rVV10 is usually too narrow, so it needn't be nearer the real one than the gap without."], "caution": "The crystal's structure or ground state is in some doubt; see the notes after the results.", "structure": {"cell": {"a": 10.721, "b": 9.261, "c": 10.906, "beta": 117.15}, "sites": [["Bi", "4c", 0.25, 0.25, 0], ["Hg", "4e", 0, 0.1172, 0.25], ["Br", "4e", 0, 0.6971, 0.25], ["Br", "8f", 0.1094, 0.3369, 0.1531], ["Br", "8f", 0.1801, 0.0524, 0.4961]], "relaxed_in": "r²SCAN+rVV10", "starting_structure": "a calculated one from the Alexandria database"}, "values": {"filled_shells": {"Bi 6s": {"electrons_per_atom": 2.0, "centre_eV": -9.69, "lower_mark_eV": -13.0, "upper_mark_eV": -3.2}, "Bi 6p": {"electrons_per_atom": 2.0, "centre_eV": null, "lower_mark_eV": null, "upper_mark_eV": -2.1}, "Hg 5d": {"electrons_per_atom": 10.0, "centre_eV": -5.91, "lower_mark_eV": -6.4, "upper_mark_eV": -4.7}, "Br 4p": {"electrons_per_atom": 5.4, "centre_eV": -1.66, "lower_mark_eV": -3.9, "upper_mark_eV": -0.5}}, "shares_within_0.3_eV_of_the_valence_band_top_percent": {"Br 4p": 87, "Bi 6s": 10, "Hg 5d": 1, "Bi 6p": 1, "the rest": 1}, "shares_within_0.3_eV_of_the_conduction_band_bottom_percent": {"Bi 6p": 57, "Br 4p": 18, "the rest": 25}, "shares_of_the_highest_filled_state_percent": {"Br 4p": 84, "Bi 6s": 15, "Hg 5d": 1}, "shares_of_the_lowest_empty_state_percent": {"Bi 6p": 60, "Br 4p": 15, "the rest": 25}}, "ground_state": {"method": "r²SCAN+rVV10", "program": "our DFT code", "energy_above_hull_meV_per_atom": 72, "magnetic_order": "none"}, "notes_on_the_results": {"notes": ["Part of Bi 6p lies far down, among the s bands, which pull its lower mark down to −13.3 eV, and can pull its centre too, which comes out at −4.23 eV, so neither is given as a value.", "The remaining notes are on the crystal's structure and ground state.", "The crystal's relaxation moved far from the starting structure."]}, "run_times": {"this_property": ["Our DFT code, r²SCAN+rVV10 single point with density of states (14 atoms, 4×4×4 k-mesh, 9×9×9 k-mesh for the density of states): 59 s on 16 vCPUs (Intel Xeon)."]}}